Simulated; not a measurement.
{"formula": "SrRu2Zn2C", "space_group": "P4/mmm", "property": "Bader charges", "method": {"name": "r²SCAN, with Bader's analysis of the density", "program": "our DFT code", "known_error": "In our tests on over 100 crystals, our DFT code's and VASP's mean charges of an element differed by 0.01 e in the median, and by about 0.3 e at most, in perchlorates, where our DFT code's match a calculation with all the electrons."}, "notes": ["A Bader charge is not an oxidation state: in a salt it's usually smaller, and in an alloy it also counts how the atoms share the space.", "Our own script averages the atoms' charges, and gives any maximum of the density on a bond between two like atoms of a non-metal or metalloid to those atoms.", "Electrons between the atoms, as in an electride, count as an atom's unless the density has a maximum there."], "structure": {"cell": {"a": 4.095, "c": 5.719}, "sites": [["Sr", "1a", 0, 0, 0], ["Ru", "2e", 0, 0.5, 0.5], ["Zn", "2h", 0.5, 0.5, 0.2269], ["C", "1b", 0, 0, 0.5]], "relaxed_in": "r²SCAN", "starting_structure": "a calculated one from the Alexandria database"}, "values": {"mean_charges_e": {"Sr": 1.37, "Ru": -0.07, "Zn": -0.1, "C": -1.03}, "mean_basin_volumes_Å3": {"Sr": 17.6, "Ru": 17.2, "Zn": 16.7, "C": 10.5}}, "ground_state": {"method": "r²SCAN", "program": "our DFT code", "energy_above_hull_meV_per_atom": 0, "magnetic_order": "none"}, "run_times": {"this_property": ["Our DFT code, r²SCAN single point with Bader charges (6 atoms, 864 k-points): 16 s on 4 vCPUs (AMD EPYC)."]}}